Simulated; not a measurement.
{"material": "amorphous SiO₂/largely crystalline HfO₂ with an oxide layer of 75% Ge and 25% Mg", "family": "dipole layers between amorphous silica and largely crystalline hafnia", "design": {"dopant": "Mg", "codopant": "Ge", "share": 75}, "added_cations_1e14_per_cm2": {"Ge": 5.44, "Mg": 1.81}, "method": "Learned potentials made this structure. NEP89 quenched the two films, and PET-MAD relaxed them, and then, with every mass set to 25 u, melted the middle of the stack at 5000 K, held it at 3200 K for 4.5 ps, cooled it to 1400 K in 9 ps and then to 100 K, and relaxed it. r²SCAN at 500 eV (PAW, Γ point, dipole correction) then relaxed it for up to 12 steps, towards 0.12 eV/Å. Atoms tagged 0 stayed where the potentials put them, and those tagged 2 moved as one body. The undoped stacks' and crystalline oxides' values were calculated beforehand in the DFT code, with the same PAW files. A threshold shift is the vacuum step of a blank, which is the same stack with a layer of HfO₂, less this stack's.", "check_against_measurements": "This method missed its check: for six elements, differences between mean shifts were 0.32 V off, where 0.25 was allowed and predicting no change gives 0.44. That supports a large change's direction, and not its size. The other quantities are unchecked. No measured shift was compared for Ge.", "limits": "There is no silicon channel, gate metal or fixed charge, and the layer was put at the interface by hand. The potentials have no explicit long-range electrostatics. PET-MAD's energies favour large dipoles more than r²SCAN's do, so it probably exaggerates differences between layers. The slab's free faces can set its gap. The melt's height is fixed by an assumed volume for each oxide, which the added thickness mostly repeats.", "note": "This is one small glass. Its step scatters from glass to glass by 0.6 to 1.2 V, depending on the layer, so only the mean of many is a prediction. A state's shares are as the DFT code divides it among the atoms, and another division would give other shares.", "zero_of_the_shifts": "The blank only adds HfO₂ to HfO₂, which should shift nothing, yet its vacuum step lies 0.26 ± 0.05 V from that of the stack with no layer, for an unknown cause. So the zero of these shifts is unsure by about that much, and those from the blank were mostly more negative than the measured ones. This layer's mean shift is negative from the blank and positive from the stack with no layer, so the calculation doesn't show which way it moves a threshold.", "threshold_shift_of_all_cells_V": {"mean": -0.193, "standard_error": 0.07, "cells": 127, "mean_from_the_stack_with_no_layer": 0.063}, "r2SCAN": {"vacuum_step_hafnia_less_silica_eV": -1.601, "slab_gap_eV": 4.277, "highest_filled_state_shares": {"O": 0.94, "Si": 0.04, "Hf": 0.0, "Ge": 0.0, "Mg": 0.02}, "lowest_empty_state_shares": {"O": 0.46, "Si": 0.01, "Hf": 0.5, "Ge": 0.03, "Mg": 0.0}, "threshold_shift_V": 0.595, "largest_force_left_eV_per_angstrom": 0.083, "dopants": {"Ge": {"effective_coordination_number": 4.13, "oxygen_bond_angstrom": 1.771, "share_of_its_oxygens_on_Si": 0.33, "share_of_its_oxygens_on_Hf": 0.54}, "Mg": {"effective_coordination_number": 4.63, "oxygen_bond_angstrom": 2.005, "share_of_its_oxygens_on_Si": 0.3, "share_of_its_oxygens_on_Hf": 0.6}}, "Si_O_Si_bridges": 43, "oxygens_on_one_Si": 10, "O_O_bonds": 0}, "structure_from_the_learned_potentials": {"cell_angstrom": [10.5, 10.5, 29.0], "elements": "O Si O Si O O O O O O Si O Si O O O O Si O Si O O O Si O O Si O O O O Si Si Si O O Si O Si O O O O O O O Si Si Si O Si O Si Si O Si O O O O Si O Si Si O O O O O O Si O O Hf O O Hf Hf Hf Hf O Hf O O Hf O Hf Hf Hf Hf O Hf O O O Hf O O Hf Hf O O O O O O O O O O O Hf Hf O O O O O Hf O Hf Hf O Hf Hf O O O Hf O O O O O O O Hf O O O O O O O O Ge O O O O O O O Ge O Mg O Ge O Ge O Mg O Ge O Ge", "tags": "0111001110100100101001000110011000001110001100011101000001111011111110112112122221121222211112211221122221221212112122212112111222211211111212111111111111111111111111", "positions_angstrom": [[3.092, 1.121, 7.735], [0.697, 9.463, 10.784], [5.253, 5.885, 10.036], [6.718, 9.062, 11.341], [2.183, 6.984, 5.944], [3.866, 6.94, 7.984], [1.893, 2.351, 9.551], [10.331, 8.356, 9.973], [4.007, 1.346, 10.784], [9.058, 6.115, 8.653], [1.022, 8.528, 13.629], [5.565, 9.463, 7.577], [1.804, 0.98, 8.7], [10.393, 5.977, 10.804], [3.583, 2.873, 5.921], [0.832, 9.074, 6.582], [9.434, 2.234, 10.584], [8.568, 6.41, 7.143], [1.723, 10.215, 9.747], [7.041, 9.083, 8.138], [3.903, 4.361, 8.218], [10.396, 7.314, 13.278], [1.005, 6.893, 8.255], [4.42, 4.039, 6.704], [9.868, 6.897, 6.253], [7.42, 3.636, 13.809], [5.621, 1.44, 11.098], [9.535, 0.22, 5.574], [8.294, 2.97, 8.204], [1.425, 1.808, 11.934], [6.108, 0.035, 11.707], [8.001, 0.454, 6.107], [0.483, 0.132, 6.309], [3.167, 1.306, 6.13], [6.786, 10.088, 5.369], [8.024, 4.979, 6.52], [2.795, 5.218, 11.651], [6.487, 5.715, 12.373], [5.308, 6.48, 11.567], [7.524, 7.674, 7.384], [7.779, 2.079, 5.928], [0.487, 0.898, 7.756], [5.432, 8.063, 11.554], [9.751, 1.944, 13.259], [7.997, 10.326, 7.636], [5.934, 3.531, 6.91], [3.774, 6.914, 6.34], [8.063, 2.716, 9.81], [2.665, 2.271, 10.978], [1.512, 8.894, 12.101], [7.532, 3.424, 6.852], [3.949, 6.083, 12.347], [3.947, 5.738, 9.091], [5.308, 9.598, 5.98], [4.627, 8.132, 5.628], [0.841, 7.464, 6.732], [4.285, 0.281, 5.562], [6.72, 1.76, 9.912], [5.689, 2.684, 12.142], [10.123, 10.482, 11.417], [10.308, 1.538, 11.792], [4.343, 5.45, 5.876], [10.333, 6.823, 9.419], [8.587, 4.552, 14.416], [7.681, 4.044, 10.682], [2.185, 8.005, 14.593], [3.202, 3.676, 11.522], [2.667, 5.772, 10.118], [7.082, 8.981, 9.735], [1.712, 0.873, 5.497], [0.053, 5.923, 12.404], [9.406, 5.038, 13.092], [3.779, 3.131, 21.624], [4.224, 1.35, 15.867], [0.225, 6.705, 17.901], [8.98, 8.378, 23.579], [1.286, 8.371, 18.322], [10.277, 3.126, 23.207], [2.365, 8.379, 22.106], [5.029, 3.127, 23.208], [6.5, 10.127, 21.817], [6.969, 1.339, 17.919], [8.908, 0.899, 15.771], [9.029, 6.626, 21.621], [9.108, 10.057, 19.564], [8.979, 1.38, 23.579], [10.276, 6.626, 23.207], [10.278, 10.126, 23.208], [7.614, 1.377, 22.103], [1.319, 4.984, 18.011], [2.931, 7.223, 17.632], [3.765, 3.209, 19.291], [3.69, 3.079, 14.996], [9.029, 10.126, 21.621], [3.731, 8.38, 23.582], [3.78, 7.868, 15.825], [10.483, 1.065, 19.3], [3.73, 4.884, 23.583], [2.364, 4.88, 22.107], [3.932, 6.615, 19.487], [2.517, 4.923, 19.892], [0.921, 4.877, 23.629], [3.73, 1.38, 23.581], [8.98, 4.878, 23.58], [1.252, 6.629, 21.818], [9.479, 3.661, 15.421], [9.03, 3.127, 21.62], [6.173, 8.376, 23.627], [7.986, 1.33, 19.987], [6.502, 3.126, 21.818], [0.772, 3.077, 18.24], [5.028, 10.126, 23.208], [1.356, 1.18, 17.717], [7.847, 8.392, 20.025], [6.172, 1.377, 23.63], [1.015, 1.614, 15.789], [1.251, 3.127, 21.82], [1.251, 10.129, 21.819], [7.615, 4.877, 22.103], [5.498, 0.133, 18.599], [2.364, 1.378, 22.107], [9.192, 6.667, 19.461], [10.369, 8.426, 19.73], [7.614, 8.378, 22.104], [3.911, 10.024, 19.532], [10.257, 4.897, 19.552], [2.888, 1.419, 19.973], [3.779, 10.128, 21.623], [5.028, 6.626, 23.207], [6.5, 6.626, 21.816], [3.78, 6.63, 21.623], [7.778, 4.954, 19.946], [5.705, 2.78, 18.892], [0.922, 8.377, 23.631], [6.077, 1.613, 16.209], [2.523, 9.995, 18.073], [9.542, 2.975, 19.533], [1.523, 4.881, 16.02], [3.395, 4.477, 17.653], [0.922, 1.376, 23.631], [4.022, 9.885, 15.601], [6.172, 4.876, 23.629], [5.035, 8.22, 19.386], [2.541, 8.283, 19.999], [6.39, 4.901, 17.077], [3.236, 4.552, 15.799], [7.989, 10.09, 17.913], [8.12, 3.128, 18.137], [3.303, 1.912, 17.545], [4.096, 5.963, 15.268], [8.451, 8.468, 15.589], [1.52, 5.325, 12.626], [5.818, 7.699, 16.495], [7.039, 6.435, 16.511], [0.148, 9.77, 17.251], [6.643, 8.641, 18.322], [7.924, 6.95, 17.925], [6.641, 4.325, 18.731], [0.123, 9.658, 14.378], [6.825, 3.997, 12.207], [7.985, 5.968, 15.046], [8.435, 7.702, 13.829], [5.159, 5.059, 19.565], [10.016, 2.032, 14.991], [7.874, 8.584, 12.288], [9.536, 9.738, 15.83]]}, "structure_after_r2SCAN": {"cell_angstrom": [10.5, 10.5, 29.0], "elements": "O Si O Si O O O O O O Si O Si O O O O Si O Si O O O Si O O Si O O O O Si Si Si O O Si O Si O O O O O O O Si Si Si O Si O Si Si O Si O O O O Si O Si Si O O O O O O Si O O Hf O O Hf Hf Hf Hf O Hf O O Hf O Hf Hf Hf Hf O Hf O O O Hf O O Hf Hf O O O O O O O O O O O Hf Hf O O O O O Hf O Hf Hf O Hf Hf O O O Hf O O O O O O O Hf O O O O O O O O Ge O O O O O O O Ge O Mg O Ge O Ge O Mg O Ge O Ge", "tags": "0111001110100100101001000110011000001110001100011101000001111011111110112112122221121222211112211221122221221212112122212112111222211211111212111111111111111111111111", "positions_angstrom": [[3.092, 1.121, 7.735], [0.703, 9.456, 10.741], [5.268, 5.873, 10.014], [6.737, 9.049, 11.319], [2.183, 6.984, 5.944], [3.866, 6.94, 7.984], [1.903, 2.353, 9.543], [10.31, 8.363, 9.944], [4.046, 1.327, 10.742], [9.058, 6.115, 8.653], [1.022, 8.522, 13.573], [5.565, 9.463, 7.577], [1.804, 0.98, 8.7], [10.477, 5.968, 10.749], [3.583, 2.873, 5.921], [0.832, 9.074, 6.582], [9.498, 2.25, 10.521], [8.568, 6.41, 7.143], [1.747, 10.202, 9.723], [7.041, 9.083, 8.138], [3.903, 4.361, 8.218], [10.452, 7.259, 13.213], [1.005, 6.893, 8.255], [4.42, 4.039, 6.704], [9.868, 6.897, 6.253], [7.484, 3.602, 13.774], [5.655, 1.406, 11.074], [9.535, 0.22, 5.574], [8.294, 2.97, 8.204], [1.483, 1.793, 11.912], [6.11, 0.005, 11.706], [8.001, 0.454, 6.107], [0.483, 0.132, 6.309], [3.167, 1.306, 6.13], [6.786, 10.088, 5.369], [8.024, 4.979, 6.52], [2.828, 5.189, 11.611], [6.485, 5.664, 12.354], [5.334, 6.457, 11.544], [7.524, 7.674, 7.384], [7.779, 2.079, 5.928], [0.487, 0.898, 7.756], [5.474, 8.035, 11.568], [9.778, 1.959, 13.171], [7.997, 10.326, 7.636], [5.934, 3.531, 6.91], [3.774, 6.914, 6.34], [8.093, 2.696, 9.796], [2.716, 2.259, 10.946], [1.521, 8.884, 12.049], [7.532, 3.424, 6.852], [3.954, 6.092, 12.293], [3.947, 5.738, 9.091], [5.308, 9.598, 5.98], [4.627, 8.132, 5.628], [0.841, 7.464, 6.732], [4.285, 0.281, 5.562], [6.771, 1.715, 9.908], [5.723, 2.63, 12.14], [10.148, 10.496, 11.364], [10.362, 1.547, 11.722], [4.343, 5.45, 5.876], [10.334, 6.83, 9.396], [8.691, 4.524, 14.28], [7.687, 4.01, 10.67], [2.182, 8.002, 14.544], [3.278, 3.663, 11.462], [2.665, 5.765, 10.096], [7.068, 8.98, 9.721], [1.712, 0.873, 5.497], [0.119, 5.877, 12.337], [9.455, 4.957, 12.918], [4.005, 3.074, 21.236], [4.412, 1.295, 15.443], [0.396, 6.671, 17.529], [9.205, 8.321, 23.19], [1.488, 8.301, 17.988], [10.502, 3.069, 22.818], [2.591, 8.322, 21.718], [5.254, 3.07, 22.82], [6.726, 10.07, 21.428], [7.223, 1.291, 17.496], [9.032, 1.0, 15.717], [9.254, 6.569, 21.232], [9.386, 10.009, 19.189], [9.205, 1.323, 23.19], [10.502, 6.569, 22.818], [10.503, 10.069, 22.819], [7.839, 1.32, 21.715], [1.532, 4.956, 17.641], [3.094, 7.093, 17.327], [3.992, 3.15, 18.89], [3.897, 3.062, 14.611], [9.254, 10.069, 21.233], [3.956, 8.323, 23.194], [3.931, 7.847, 15.543], [10.737, 1.059, 19.047], [3.956, 4.826, 23.194], [2.59, 4.823, 21.719], [4.158, 6.542, 19.125], [2.743, 4.877, 19.507], [1.146, 4.82, 23.24], [3.956, 1.323, 23.193], [9.206, 4.822, 23.191], [1.477, 6.572, 21.429], [9.648, 3.706, 15.285], [9.256, 3.07, 21.232], [6.399, 8.319, 23.238], [8.208, 1.254, 19.578], [6.727, 3.069, 21.43], [1.014, 3.04, 17.908], [5.253, 10.069, 22.819], [1.619, 1.128, 17.471], [8.08, 8.378, 19.647], [6.398, 1.32, 23.241], [1.185, 1.582, 15.558], [1.476, 3.07, 21.431], [1.477, 10.072, 21.43], [7.84, 4.82, 21.715], [5.773, 0.037, 18.226], [2.589, 1.321, 21.719], [9.404, 6.614, 19.094], [10.604, 8.346, 19.422], [7.839, 8.32, 21.715], [4.16, 9.954, 19.135], [10.481, 4.861, 19.185], [3.072, 1.343, 19.55], [4.005, 10.071, 21.235], [5.253, 6.569, 22.818], [6.726, 6.57, 21.428], [4.005, 6.573, 21.234], [8.005, 4.873, 19.579], [5.923, 2.69, 18.509], [1.148, 8.32, 23.242], [6.243, 1.554, 15.84], [2.78, 9.877, 17.65], [9.766, 2.946, 19.166], [1.732, 4.831, 15.66], [3.611, 4.402, 17.272], [1.148, 1.319, 23.242], [4.241, 9.827, 15.16], [6.398, 4.819, 23.24], [5.248, 8.155, 19.051], [2.767, 8.237, 19.627], [6.546, 4.826, 16.737], [3.449, 4.52, 15.436], [8.251, 10.003, 17.516], [8.331, 3.09, 17.769], [3.554, 1.831, 17.163], [4.293, 5.966, 14.961], [8.436, 8.504, 15.411], [1.563, 5.249, 12.592], [5.928, 7.659, 16.275], [7.135, 6.399, 16.246], [0.28, 9.767, 17.101], [6.852, 8.619, 17.999], [8.068, 6.872, 17.632], [6.853, 4.239, 18.377], [0.106, 9.638, 14.31], [6.839, 3.956, 12.193], [8.131, 5.982, 14.826], [8.53, 7.709, 13.699], [5.378, 4.972, 19.216], [10.166, 2.067, 14.867], [7.947, 8.587, 12.193], [9.5, 9.763, 15.789]]}, "run_times": ["melt and quench of 2 cells with the learned potential PET-MAD, 64 runs (166 atoms): 1,960 to 6,501 s each on 4 vCPUs (AMD EPYC, Intel Xeon).", "r²SCAN relaxation, 128 runs (166 atoms): 92 to 930 s each on 16 vCPUs (AMD EPYC, Intel Xeon).", "HSE06 single point, 4 runs (166 atoms): 463 to 975 s each on 16 vCPUs (AMD EPYC, Intel Xeon)."]}